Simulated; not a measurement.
{"formula": "(H3O)2SnF6·2H2O", "space_group": "P2_1/c", "property": "electric field gradients and quadrupole couplings", "method": {"name": "r²SCAN+rVV10", "program": "dft", "known_error": "In our tests on 74 crystals, 83 quadrupole couplings of various elements lay typically 10% from the measured ones, and within 25% four times in five, though small ones can be far off."}, "notes": ["The gradients are for atoms at rest. Vzz is the tensor's principal value of largest size. A coupling is the size of eQVzz/h, for the isotope's tabulated quadrupole moment Q (Stone, IAEA, INDC(NDS)-0833, 2021). A site's number counts its element's sites in the structure's order.", "Spin–orbit coupling is left out, which can move the gradients at and beside Sn. In our tests it moved some heavy elements' by next to nothing, and Bi's in Bi₂Se₃ by over half.", "Our tests had no ²H. Where water or a CH₃, NH₃ or NH₄ group turns, a measured coupling is an average, and can be far smaller.", "The remaining notes are on the crystal's structure and ground state.", "In a crystal of molecules, the gap in r²SCAN+rVV10 was typically 35 to 45% narrower than by G₀W₀ in our tests."], "structure": {"cell": {"a": 6.034, "b": 10.643, "c": 6.85, "beta": 107.54}, "sites": [["Sn", "2a", 0, 0, 0], ["O", "4e", 0.3133, 0.1166, 0.5632], ["O", "4e", 0.3729, 0.7344, 0.3039], ["H", "4e", 0.1995, 0.1183, 0.6408], ["H", "4e", 0.2305, 0.1304, 0.4157], ["H", "4e", 0.2284, 0.7201, 0.7891], ["H", "4e", 0.3717, 0.6628, 0.3943], ["H", "4e", 0.454, 0.1871, 0.6221], ["F", "4e", -0.0048, 0.6046, 0.7398], ["F", "4e", 0.103, 0.1467, 0.182], ["F", "4e", 0.3214, 0.5511, 0.5454]], "relaxed_in": "r²SCAN+rVV10", "starting_structure": "a guess, made by putting other elements into another crystal's structure, and relaxing or resizing it with learned potentials"}, "values": {"sites": {"Sn": {"Vzz_1e21_V_per_m2": -5.83, "asymmetry": 0.57}, "O1": {"Vzz_1e21_V_per_m2": -13.3, "asymmetry": 0.39, "Vzz_axis": "at 76° to the line to its nearest atom, an H", "isotope": "17O", "quadrupole_coupling_size_MHz": 8.22, "highest_NQR_line_MHz": 2.4}, "O2": {"Vzz_1e21_V_per_m2": -12.8, "asymmetry": 0.72, "Vzz_axis": "at 81° to the line to its nearest atom, an H", "isotope": "17O", "quadrupole_coupling_size_MHz": 7.92, "highest_NQR_line_MHz": 2.19}, "H1": {"Vzz_1e21_V_per_m2": 3.12, "asymmetry": 0.14, "isotope": "2H", "quadrupole_coupling_size_MHz": 0.215, "highest_NQR_line_MHz": 0.169}, "H2": {"Vzz_1e21_V_per_m2": 2.87, "asymmetry": 0.14, "isotope": "2H", "quadrupole_coupling_size_MHz": 0.198, "highest_NQR_line_MHz": 0.155}, "H3": {"Vzz_1e21_V_per_m2": 3.65, "asymmetry": 0.11, "isotope": "2H", "quadrupole_coupling_size_MHz": 0.253, "highest_NQR_line_MHz": 0.196}, "H4": {"Vzz_1e21_V_per_m2": 3.3, "asymmetry": 0.12, "isotope": "2H", "quadrupole_coupling_size_MHz": 0.228, "highest_NQR_line_MHz": 0.178}, "H5": {"Vzz_1e21_V_per_m2": 0.64, "asymmetry": 0.29, "isotope": "2H", "quadrupole_coupling_size_MHz": 0.044, "highest_NQR_line_MHz": 0.036}, "F1": {"Vzz_1e21_V_per_m2": 9.96, "asymmetry": 0.4}, "F2": {"Vzz_1e21_V_per_m2": 10.5, "asymmetry": 0.29}, "F3": {"Vzz_1e21_V_per_m2": 11.5, "asymmetry": 0.23}}}, "ground_state": {"method": "r²SCAN+rVV10", "program": "dft", "energy_above_hull_meV_per_atom": 0, "magnetic_order": "none"}, "notes_on_the_results": {"notes": ["By Löwdin's projections, O1's p orbital along the axis of Vzz holds 1.92 electrons, and the two across it 1.53 each on average; O2's p orbital along the axis of Vzz holds 1.91 electrons, and the two across it 1.55 each on average. These counts move charge from anions to cations, so they compare only between sites with like neighbours, and to about 0.03 electron. In our tests such counts followed large changes of a gradient, but not always those of about 10%."]}, "run_times": {"this_property": ["r²SCAN+rVV10 single point with electric field gradients (42 atoms, 90 k-points): 9 s on 16 vCPUs (AMD EPYC).", "r²SCAN+rVV10 single point (42 atoms, 90 k-points): 13 s on 16 vCPUs (AMD EPYC).", "Together these used 5.9 vCPU-minutes."]}}